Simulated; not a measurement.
{"formula": "C38H30Cl2O2P2Ru", "space_group": "P-1", "property": "effective masses", "method": {"name": "r²SCAN+rVV10 without spin–orbit coupling or phonons, as the bare bands' conductivity masses, averaged over each edge's carriers at 300 K", "program": "The DFT code and BoltzTraP2 26.3.1"}, "notes": ["A carrier's mass is the harmonic mean over directions.", "The distance to the next band is the least at one k-point, among the states within 0.1 eV of the edge.", "A density-of-states mass gives the effective density of states at 300 K, and can lie under the conductivity mass where a band isn't parabolic.", "Values are capped at 50 mₑ. A heavier mass is only rough, and the interpolation's noise can make it far too light.", "Coordinates of k are in the reciprocal axes of the conventional cell.", "The remaining notes are on the crystal's structure and ground state.", "In a crystal of molecules, the gap in r²SCAN+rVV10 was typically 35 to 45% narrower than by G₀W₀ in our tests."], "caution": "Some of these results are doubtful; see the notes after them.", "structure": {"cell": {"a": 8.769, "b": 10.354, "c": 10.63, "alpha": 107.51, "beta": 111.6, "gamma": 101.98}, "sites": [["Ru", "1a", 0, 0, 0], ["H", "2i", 0.0044, 0.6328, 0.1581], ["H", "2i", 0.004, 0.3805, 0.4605], ["H", "2i", 0.049, 0.0749, 0.722], ["H", "2i", 0.1221, 0.4635, 0.2479], ["H", "2i", 0.202, 0.1762, 0.6025], ["H", "2i", 0.2574, 0.5347, 0.7066], ["H", "2i", 0.3122, 0.442, 1.0052], ["H", "2i", 0.332, 0.782, 0.7426], ["H", "2i", 0.3383, 0.2031, 0.3121], ["H", "2i", 0.3969, 0.8637, 1.0014], ["H", "2i", 0.4222, 0.0826, 0.5533], ["H", "2i", 0.4096, 0.65, 0.4377], ["H", "2i", 0.4829, 0.8847, 0.6226], ["H", "2i", 0.5131, 0.6936, 0.0872], ["H", "2i", 0.4484, 0.4788, 0.2415], ["C", "2i", 0.0171, 0.5705, 0.8245], ["C", "2i", 0.0835, 0.4752, 0.8752], ["C", "2i", 0.1293, 0.7103, 0.867], ["C", "2i", 0.1445, 0.0326, 0.7013], ["C", "2i", 0.1327, 0.9325, 0.1389], ["C", "2i", 0.1329, 0.3751, 0.4817], ["C", "2i", 0.1545, 0.2796, 0.3698], ["C", "2i", 0.179, 0.9212, 0.7419], ["C", "2i", 0.2304, 0.09, 0.6331], ["C", "2i", 0.262, 0.5184, 0.9684], ["C", "2i", 0.2753, 0.4614, 0.6206], ["C", "2i", 0.3081, 0.7546, 0.9642], ["C", "2i", 0.3019, 0.868, 0.7127], ["C", "2i", 0.32, 0.2717, 0.4003], ["C", "2i", 0.3531, 0.0369, 0.6049], ["C", "2i", 0.3739, 0.6583, 0.0136], ["C", "2i", 0.3876, 0.9261, 0.6444], ["C", "2i", 0.4403, 0.4519, 0.6506], ["C", "2i", 0.4619, 0.3567, 0.5406], ["P", "2i", 0.0392, 0.8374, 0.8087], ["O", "2i", 0.2036, 0.8873, 0.2192], ["Cl", "2i", 0.2594, 0.192, 0.0557]], "relaxed_in": "r²SCAN+rVV10", "starting_structure": "a measured one from the Crystallography Open Database"}, "values": {"electron_mass_mₑ": 11, "electron_masses_by_direction_mₑ": {"at 2° from a": 4.1, "at 18° from [111]": 42, "at 13° from [01−1]": "over 50"}, "electron_density_of_states_mass_mₑ": 9.0, "effective_density_of_conduction_states_at_300_K_per_cm3": 6.8e+20, "conduction_bottom_at": "zone-boundary point k = (0, 0.5, −0.5)", "distance_to_the_next_conduction_band_eV": 0.0, "hole_mass_mₑ": 46, "hole_masses_by_direction_mₑ": {"along [111]": 16, "at 13° from [10−1]": "over 50", "at 4° from [1−11]": "over 50"}, "hole_density_of_states_mass_mₑ": 14, "effective_density_of_valence_states_at_300_K_per_cm3": 1.3e+21, "valence_top_at": "zone-boundary point k = (−0.5, 0.5, 0.5)", "distance_to_the_next_valence_band_eV": 0.41}, "ground_state": {"method": "r²SCAN+rVV10", "program": "dft", "energy_above_hull_meV_per_atom": 185, "magnetic_order": "none"}, "notes_on_the_results": {"notes": ["Electrons, whose edge lies at the zone-boundary point k = (0, 0.5, −0.5): 4.12 mₑ at 2° from a, 42.1 at 18° from [111] and 59 at 13° from [01−1], with a harmonic mean of 10.6. Their density-of-states mass, with all bands and valleys, is 9.00 mₑ. At the edge's own wavevector, the next band lies 0.05 eV higher. Among the states within 0.1 eV of the edge, that vertical distance falls to zero.", "Holes, whose edge lies at the zone-boundary point k = (−0.5, 0.5, 0.5): 16.0 mₑ along [111], 530 at 13° from [10−1] and 2100 at 4° from [1−11], with a harmonic mean of 46.2. Their density-of-states mass, with all bands and valleys, is 13.7 mₑ. At the edge's own wavevector, the next band lies 0.48 eV lower. Among the states within 0.1 eV of the edge, that vertical distance falls to about 0.41 eV.", "HSE06 puts the conduction bottom at zone-boundary point k = (0, 0, 0.5), so the electrons' masses may differ from these.", "HSE06 puts the valence top at zone-boundary point k = (0, 0, 0.5), so the holes' masses may differ from these.", "The remaining notes are on the crystal's structure and ground state.", "Its volume ends 5% smaller than in the measured structure from which it began. The calculation leaves out thermal and zero-point expansion."], "on_the_method": {"known_error": "We have no test on crystals of molecules or on bands as narrow as its electrons' and holes', whose masses depend strongly on the functional, and whose real carriers often hop as small polarons."}}, "run_times": {"this_property": ["r²SCAN+rVV10 single point with band energies, 5 runs (75 atoms, 18 k-points): from 12 s (bands at 1 k-point) to 2.7 min (bands at 320 k-points) on 16 vCPUs, summing to 6.6 min.", "BoltzTraP2, band interpolation and Boltzmann transport (75 atoms, 6 bands, 302 irreducible k-points): 4 s on 4 vCPUs (AMD EPYC).", "Together these used 1.8 vCPU-hours."]}}